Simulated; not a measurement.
{"formula": "SrNiIrAl5", "space_group": "Imm2", "property": "electric field gradients and quadrupole couplings", "method": {"name": "r²SCAN", "program": "our DFT code", "known_error": "These runs use's own PAW data, which differ from the ground state's."}, "notes": ["The gradients are for atoms at rest. Vzz is the tensor's principal value of largest size. A coupling is the size of eQVzz/h, for the isotope's tabulated quadrupole moment Q (Stone, IAEA, INDC(NDS)-0833, 2021). A site's number counts its element's sites in the structure's order.", "Spin–orbit coupling is left out, which can move the gradients at and beside Ir. In our tests it moved some heavy elements' by next to nothing, and Bi's in Bi₂Se₃ by over half.", "At Sr, Ni, Al1, Al2 and Al3, a coarser mesh of k-points may change the gradient by up to a quarter, or by 0.04 × 10²¹ V/m² where it is small."], "caution": "Some of these results are doubtful; see the notes after them.", "structure": {"cell": {"a": 4.07, "b": 7.192, "c": 9.96}, "sites": [["Sr", "2a", 0, 0, 0], ["Ni", "2b", 0, 0.5, 0.2359], ["Ir", "2b", 0, 0.5, 0.7723], ["Al", "2b", 0, 0.5, 0.0101], ["Al", "4d", 0, 0.1843, 0.667], ["Al", "4d", 0, 0.1929, 0.3362]], "relaxed_in": "r²SCAN", "starting_structure": "a calculated one from the Open Quantum Materials Database"}, "values": {"sites": {"Sr": {"Vzz_1e21_V_per_m2": 6.86, "asymmetry": 0.19, "isotope": "87Sr", "quadrupole_coupling_size_MHz": 50.6, "highest_NQR_line_MHz": 8.41}, "Ni": {"Vzz_1e21_V_per_m2": -1.77, "asymmetry": 0.56, "isotope": "61Ni", "quadrupole_coupling_size_MHz": 6.92, "highest_NQR_line_MHz": 3.64}, "Ir": {"Vzz_1e21_V_per_m2": -4.26, "asymmetry": 0.35, "Vzz_axis": "along b", "isotope": "191Ir", "quadrupole_coupling_size_MHz": 84.0, "highest_NQR_line_MHz": 42.9}, "Al1": {"Vzz_1e21_V_per_m2": -6.34, "asymmetry": 0.0, "isotope": "27Al", "quadrupole_coupling_size_MHz": 22.5, "highest_NQR_line_MHz": 6.75}, "Al2": {"Vzz_1e21_V_per_m2": 2.52, "asymmetry": 0.82, "isotope": "27Al", "quadrupole_coupling_size_MHz": 8.93, "highest_NQR_line_MHz": 2.43}, "Al3": {"Vzz_1e21_V_per_m2": 3.04, "asymmetry": 0.12, "isotope": "27Al", "quadrupole_coupling_size_MHz": 10.8, "highest_NQR_line_MHz": 3.23}}}, "ground_state": {"method": "r²SCAN", "program": "our DFT code", "energy_above_hull_meV_per_atom": 35, "magnetic_order": "none"}, "notes_on_the_results": {"notes": ["By Löwdin's projections in our DFT code, Ir's d orbitals hold 8.26 electrons, and dxy + dx²−y² − (dxz + dyz)/2 − dz² is +0.05, with z along the axis of Vzz. These counts move charge from anions to cations, so they compare only between sites with like neighbours, and to about 0.03 electron. A positive imbalance makes Vzz more positive, but uneven p orbitals, which aren't counted, often outweigh it.", "The gradient at Ir is less sure than the known error says.", "The gradient at Ni is less sure than the known error says. In our repeats of gradients over 0.3 × 10²¹ V/m² that passed our other checks, our DFT code's and VASP's sizes differed by over a quarter at 17 of 48 sites of Ni, against 4% of the sites of most other elements.", "Where the asymmetry is near 1, Vzz's sign and axis say little."]}, "run_times": {"this_property": ["Our DFT code, r²SCAN single point with electric field gradients (8 atoms, 2,880 k-points): 82 s on 4 vCPUs (Intel Xeon).", "Our DFT code, r²SCAN single point with electric field gradients on a coarser k-mesh as a check (8 atoms, 1,536 k-points): 53 s on 4 vCPUs (Intel Xeon).", "Our DFT code, r²SCAN single point (8 atoms, 576 k-points): 28 s on 4 vCPUs (AMD EPYC).", "Together these used 11 vCPU-minutes."]}}